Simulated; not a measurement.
{"formula": "Sr2Au4Sn3Sb", "space_group": "P-4m2", "property": "orbital make-up of the electronic states", "method": {"name": "r²SCAN, with Löwdin's projections of the states", "program": "our DFT code", "known_error": "In our tests on 61 crystals, our DFT code and VASP agreed within 0.05 eV on a centre and 1 point on a share nine times in ten, but another choice of orbitals often changes a share by 10 to 60% of itself, and typically moves a centre by 0.1 eV, or by 0.3 for an early metal's d and 0.7 for a metal's p."}, "notes": ["Our DFT code projects the states on free atoms' orbitals, made orthogonal by Löwdin's method, and our own script averages over energy, so counts and shares are approximate.", "A shell's centre is the mean energy of the middle 80% of its filled states, over all its element's atoms, and its marks are the means around their 10% and 90% points. Its count includes its share of the bonds, so a formally empty shell has one too.", "Energies are from the Fermi level, and states are counted down to −12 eV, or −17 for Sn 5s, Sn 5p, Sb 5s and Sb 5p. A shell may have gaps between its marks, so its centre is a mean and needn't be a level. Weight in a distant band can pull a mark far out, and the centre too.", "Densities of states are of both spins, and are converged to about 5%, except beside narrow peaks and in dips. Those at the Fermi level are averaged over about 0.1 eV, so beside a steep edge they take in its tail.", "The rest of the states lies in shells that aren't named, such as most elements' outer s, or in no orbital, as between the atoms. Most metals' empty p shells aren't projected on, so their neighbours' counts and shares take in part of that weight.", "The empty d shell of Sr is projected on for the shares, and not for the counts.", "The d shell of Sr is wide enough to take in part of the neighbours' states, so its weight at the Fermi level can be too high.", "These states are calculated without spin–orbit coupling, which would split Au 5d, Sb 5p and Sn 5p."], "values": {"filled_shells": {"Au 5d": {"electrons_per_atom": 9.7, "centre_eV": -4.98, "lower_mark_eV": -6.0, "upper_mark_eV": -3.6}, "Sn 5s": {"electrons_per_atom": 1.7, "centre_eV": -7.41, "lower_mark_eV": -9.5, "upper_mark_eV": -2.0}, "Sn 5p": {"electrons_per_atom": 3.2, "centre_eV": -3.0, "lower_mark_eV": -6.2, "upper_mark_eV": -0.5}, "Sb 5s": {"electrons_per_atom": 1.8, "centre_eV": -9.44, "lower_mark_eV": -11.3, "upper_mark_eV": -2.8}, "Sb 5p": {"electrons_per_atom": 3.7, "centre_eV": -3.46, "lower_mark_eV": -6.9, "upper_mark_eV": -0.7}}, "states_at_the_fermi_level_per_eV_per_atom": 0.38, "mean_states_per_eV_per_atom_in_ranges_from_the_fermi_level": {"−1.5 to 0 eV": 0.44, "−0.3 to 0 eV": 0.38, "0 to 0.3 eV": 0.35, "0 to 1.5 eV": 0.3}, "shares_at_the_fermi_level_percent": {"Sn 5p": 40, "Sr 4d": 18, "Au 5d": 11, "Sb 5p": 11, "Sn 5s": 4, "Sb 5s": 2, "the rest": 13}, "states_at_the_fermi_level_per_eV_per_atom_of_its_element": {"Sr 4d": 0.34, "Au 5d": 0.1, "Sn 5s": 0.056, "Sn 5p": 0.51, "Sb 5s": 0.077, "Sb 5p": 0.41}}, "structure": {"cell": {"a": 4.763, "c": 11.223}, "sites": [["Sr", "2g", 0, 0.5, 0.2375], ["Au", "1a", 0, 0, 0], ["Au", "1b", 0.5, 0.5, 0], ["Au", "2g", 0, 0.5, 0.6365], ["Sn", "1c", 0.5, 0.5, 0.5], ["Sn", "2g", 0, 0.5, 0.8744], ["Sb", "1d", 0, 0, 0.5]], "relaxed_in": "r²SCAN", "starting_structure": "a calculated one from the Alexandria database"}, "ground_state": {"method": "r²SCAN", "program": "our DFT code", "energy_above_hull_meV_per_atom": 47, "magnetic_order": "none"}, "notes_on_the_results": {"notes": ["Within 1.5 eV of the Fermi level the density of states, per eV and atom and averaged over about 0.1 eV, is highest (0.49) at −0.75 eV. Within 1.5 eV of the Fermi level it is lowest (0.21) at the upper end of that range."]}, "run_times": {"this_property": ["Our DFT code, r²SCAN single point with density of states, 2 runs (10 atoms, 256 k-points, 1,176-point k-mesh for the density of states): 40 to 45 s each on 16 vCPUs (AMD EPYC).", "Of these, the runs added for the analysis of the shells (methods run: r²SCAN) used 11 vCPU-minutes.", "Of these, the runs added for the analysis of the Fermi level (methods run: r²SCAN) used 12 vCPU-minutes.", "A calculation may also rest on runs that weren't added for it."]}}